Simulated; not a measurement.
{"formula": "BaAcPSe", "space_group": "R3m", "property": "effective masses", "method": {"name": "r²SCAN+rVV10 without spin–orbit coupling or phonons, as the bare bands' conductivity masses, averaged over each edge's carriers at 300 K", "program": "The DFT code and BoltzTraP2 26.3.1", "known_error": "In our tests against HSE06 with spin–orbit coupling, r²SCAN's mean masses were 8% off for the electrons of 12 semiconductors and 13% off for the holes of nine, which were mostly too light."}, "notes": ["A carrier's mass is the harmonic mean over directions.", "The distance to the next band is the least at one k-point, among the states within 0.1 eV of the edge.", "Spin–orbit coupling on its heavy atoms can change the masses markedly.", "Spin–orbit coupling splits a degenerate valence top, and can make the holes' density-of-states mass lighter.", "Coordinates of k are in the reciprocal axes of the conventional cell.", "The remaining notes are on the crystal's structure and ground state.", "The gap in r²SCAN+rVV10 is typically 20 to 30% too narrow, by our tests."], "caution": "Some of these results are doubtful; see the notes after them.", "values": {"electron_mass_mₑ": 0.38, "electron_density_of_states_mass_mₑ": 0.97, "effective_density_of_conduction_states_at_300_K_per_cm3": 2.4e+19, "conduction_bottom_at": "zone-boundary point k = (0, 0.5, 1)", "distance_to_the_next_conduction_band_eV": 2.62, "hole_mass_mₑ": 0.96, "hole_masses_by_direction_mₑ": {"in the ab plane": 0.87, "along c": 1.2}, "hole_density_of_states_mass_mₑ": 2.7, "effective_density_of_valence_states_at_300_K_per_cm3": 1.1e+20, "valence_top_at": "Γ", "distance_to_the_next_valence_band_eV": 0.0}, "structure": {"cell": {"a": 4.537, "c": 22.641}, "sites": [["Ba", "3a", 0, 0, 0], ["Ac", "3a", 0, 0, 0.4907], ["P", "3a", 0, 0, 0.754], ["Se", "3a", 0, 0, 0.2421]], "relaxed_in": "r²SCAN+rVV10", "starting_structure": "a calculated one from the Alexandria database"}, "ground_state": {"method": "r²SCAN+rVV10", "program": "dft", "energy_above_hull_meV_per_atom": 65, "magnetic_order": "none"}, "notes_on_the_results": {"notes": ["Two bands meet at the valence top, to within 5 meV.", "With spin–orbit coupling the valence top is at a point near k = (0.02, 0.49, 1.01), so the holes' masses may differ from these."]}, "run_times": {"this_property": ["r²SCAN+rVV10 single point with band energies, 4 runs (4 atoms, 64 k-points): from 28 s (bands at 58 k-points) to 61 s (bands at 285 k-points) on 4 vCPUs (Intel Xeon), summing to 3.2 min.", "r²SCAN+rVV10 single point with band energies, 2 runs (4 atoms, 64 k-points, bands at 320 k-points): 19 to 24 s each on 16 vCPUs (Intel Xeon).", "BoltzTraP2, band interpolation and Boltzmann transport (4 atoms, 4 bands, 792 irreducible k-points): 57 s on 4 vCPUs (AMD EPYC).", "Together these used 28 vCPU-minutes."]}}